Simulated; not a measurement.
{"formula": "Bi2Se3", "space_group": "C2/m", "property": "point defect", "of": {"defect": "Br on Se's site", "site": ["Se", "4i", 0.4323, 0, 0.1439]}, "method": {"name": "HSE06 supercell at one k-point, with the atoms held where r²SCAN+rVV10 left them after a search in PBEsol, and corrected for its size", "program": "VASP 6.6.1, with our DFT code for the band gap and the permittivities, and pydefect 0.10.1 for the correction", "known_error": "Twenty donors' levels were 0.13 eV from measured ones on average, but the eight deeper than 0.1 eV were 0.3 off and the worst 1.2."}, "notes": ["Only the nearest neighbours are listed, so longer bonds may be left out.", "A shallow level's depth isn't the hybrid's own, since the model takes its mass and permittivity from the study in r²SCAN.", "The remaining notes are on the crystal's structure and ground state.", "The ground state's two gaps alone don't show whether spin–orbit coupling has inverted the bands.", "Without spin–orbit coupling, the gap in r²SCAN+rVV10 of a compound of Pb, Bi or Po can be far wider than the real one, as it is in PbTe and Bi₂Te₃.", "With spin–orbit coupling a gap in r²SCAN+rVV10 is usually too narrow, unless the bands are inverted, so it needn't be nearer the real one than the gap without."], "values": {"host_band_gap_eV": 0.84, "stable_charges": [1, 0], "transition_levels": [{"charges": "+1/0", "above_valence_band_eV": 0.84, "below_conduction_band_eV": 0.0, "kind": "shallow donor"}]}, "structure": {"cell": {"a": 14.923, "b": 4.044, "c": 9.557, "beta": 93.8}, "sites": [["Bi", "4i", 0.0217, 0, 0.2916], ["Bi", "4i", 0.2331, 0, 0.6989], ["Se", "4i", 0.1705, 0, 0.1391], ["Se", "4i", 0.3597, 0, 0.5049], ["Se", "4i", 0.4323, 0, 0.1439]], "relaxed_in": "r²SCAN+rVV10", "starting_structure": "a calculated one from the Materials Cloud three-dimensional crystals database, as copied in the data set Massive Atomic Diversity"}, "ground_state": {"method": "r²SCAN+rVV10", "program": "our DFT code", "energy_above_hull_meV_per_atom": 62, "magnetic_order": "none"}, "notes_on_the_results": {"notes": ["Charges from +1 to −1 were calculated, in a supercell of 50 atoms whose images lie 9.6 Å apart. There, at one mean-value k-point, away from Γ, VASP relaxed ten defect structures with PBEsol, and then, with r²SCAN+rVV10, the best at each charge that the defect held. A relaxation stops, often at its first step in the second functional, once it is predicted to gain under 4 meV more in the first or 8 meV in the second, and that gain is counted. One that runs out of steps may have up to 50 meV left. The size correction (after Kumagai and Oba) uses a static permittivity of 14 to 81 by axis. Of three sites it is on the one that is lowest at a charge of +1, by 0.27 and 0.38 eV in PBEsol. Its other charges were started only there, and on another site its levels may differ.", "VASP then ran HSE06 on two of the defect's structures and on the perfect cell, with the atoms held. Those are the states that were stable in r²SCAN or might become so, and the hybrid hasn't tested any other charge. The valence-band top is the perfect cell's highest level, moved by r²SCAN's step from its k-point to the true top, and the gap of 0.8 eV is HSE06's by our DFT code. These values leave out spin–orbit coupling, which narrows the ground state's gap by 0.23 eV.", "As the Fermi level rises through the gap, the defect's charge goes from +1 to 0. (+1/0) is shallow: no deeper state of its electron was found, and a hydrogen-like model with a calculated band mass of 0.2 free-electron masses binds it by under 0.01 eV. No negative state was found to be stable in the gap.", "Counting from the valence-band top, the study from r²SCAN+rVV10's energies, in the same gap, has (+1/0) shallow, under 0.01 eV from the conduction-band bottom by a hydrogen-like model.", "At a charge of +1, it has 4 Bi at 2.99 to 3.56 Å and 1 Se at 3.58 Å, where Se had 4 Bi at 2.76 to 3.60 Å and 1 Se at 3.52 Å.", "The remaining notes are on the crystal's structure and ground state.", "The crystal lies 62 meV per atom above another structure of this formula, a measured one (COD 9011965) in space group R-3m."]}, "run_times": {"this_property": ["Our DFT code, r²SCAN single point, 2 runs (10 atoms): 9 s (40 k-points) and 14 s (144 k-points) on 4 vCPUs (AMD EPYC).", "Our DFT code, r²SCAN single point with band energies (10 atoms, 96 k-points, bands at 140 k-points): 14 s on 16 vCPUs (AMD EPYC).", "Our DFT code, r²SCAN single point with band energies, 5 runs (10 atoms): from 15 s (81 k-points, bands at 4 k-points) to 21 s (96 k-points, bands at 39 k-points) on 4 vCPUs (AMD EPYC), summing to 87 s.", "Our DFT code, HSE06 single point with band energies (10 atoms, 60 k-points, bands at 6 k-points): 3.0 min on 16 vCPUs (AMD EPYC).", "Our DFT code, r²SCAN DFPT Γ-point phonons, permittivity and Born charges with their ground state (10 atoms, 144 k-points, further k-points of its own for the field's response): 2.1 min on 16 vCPUs (AMD EPYC).", "pydefect, finite-size charge corrections, 10 runs: 2 to 4 s each on 4 vCPUs, summing to 28 s.", "Its runs, timed or not, include those on the perfect crystal, and the semilocal search for the defect's structures."]}}